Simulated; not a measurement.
{"formula": "CsZnRuF6", "space_group": "Imma", "property": "band gap", "method": {"name": "HSE06, without phonons or spin–orbit coupling", "program": "dft", "known_error": "In our one test on a magnet of a 4d or 5d metal HSE06's gap was about 2 eV wider than the measured one, and in 44 magnetic insulators of 3d metals it missed by 0.7 eV on average."}, "notes": ["Excitations within a partly filled d shell can absorb light far below this gap.", "An atomic sphere holds only a third to three quarters of a 4d or 5d ion's spin.", "Coordinates of k are in the reciprocal axes of the conventional cell.", "The remaining notes are on the crystal's structure and ground state.", "r²SCAN can choose the wrong magnetic order, or give one to a crystal that really has none."], "caution": "The crystal's structure or ground state is in some doubt; see the notes after the results.", "structure": {"cell": {"a": 7.323, "b": 7.46, "c": 10.57}, "sites": [["Cs", "4e", 0, 0.25, 0.6161], ["Zn", "4c", 0.25, 0.25, 0.25], ["Ru", "4a", 0, 0, 0], ["F", "4e", 0, 0.25, 0.3166], ["F", "4e", 0, 0.25, 0.9215], ["F", "16j", 0.1957, 0.0493, 0.1238]], "relaxed_in": "r²SCAN", "starting_structure": "a calculated one from the Alexandria database"}, "values": {"band_gap_eV": 2.68, "gap_type": "direct", "valence_top_at": "zone-boundary point k = (0, 0, 1)", "conduction_bottom_at": "zone-boundary point k = (0, 0, 1)", "least_direct_gap_eV": 2.68, "sizes_of_the_largest_moments_within_atomic_spheres_μB": {"Ru": 0.65}}, "ground_state": {"method": "r²SCAN", "program": "dft", "energy_above_hull_meV_per_atom": 25, "band_gap_eV": 0.82, "magnetic_order": "antiferromagnetic"}, "notes_on_the_results": {"notes": ["The valence bands are as high at Γ, to within 0.01 eV.", "The remaining notes are on the crystal's structure and ground state.", "The ground state leaves out spin–orbit coupling, which is strong on Ru, and can change or remove the moments, and with them the order and any gap."]}, "run_times": {"this_property": ["HSE06 single point with band energies (18 atoms, 3×3×3 k-mesh, bands at 4 k-points, spin-polarised): 73 s on 16 vCPUs (Intel Xeon)."]}}